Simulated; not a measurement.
{"formula": "Cs2HfF6", "space_group": "P-3m1", "property": "surface energy and band edges", "of": {"face": "(0 1 -1 1)", "termination": "2 F, with F at 1.08 Å beneath it as cut"}, "method": {"name": "r²SCAN on a slab, with HSE06 for the band edges that are marked so", "program": "dft", "known_error": "In our tests on ten faces, ionisation energies were on average 0.4 eV off in HSE06 and 0.8 in r²SCAN, and up to 1.1 and 1.7 too low (MgO), and seven faces' affinities 0.3 and 0.4 eV off on average, and up to 0.9 and 1.2; the surface energy is untested."}, "notes": ["The band edges are the crystal's own, and leave out the face's states in the gap.", "The cut breaks 21.1 Cs–F (3.10 to 3.30 Å) bonds per nm², for the two new faces together.", "The slab is bare and stoichiometric. A learned potential (PET-OMat) chose its cut and starting positions, from which r²SCAN relaxed it, with its middle held. A reconstruction may have been missed.", "The values leave out spin–orbit coupling.", "The remaining notes are on the crystal's structure and ground state.", "The gap of a halide in r²SCAN is typically 25 to 35% too narrow, by our tests."], "caution": "Some of these results are doubtful; see the notes after them.", "values": {"surface_energy_J_per_m2": 0.18, "ionisation_energy_eV": 9.1, "electron_affinity_eV": 0.83, "ionisation_energy_hse06_eV": 10.19, "electron_affinity_hse06_eV": 0.62, "gap_at_face_eV": 8.09, "filled_surface_states_above_valence_top_eV": 0.18, "tensile_surface_stress_averaged_over_directions_N_per_m": 0.2, "outer_atoms_move_out_from_slab_middle_A": {"F": -0.09}}, "structure": {"cell": {"a": 6.382, "c": 4.982}, "sites": [["Cs", "2d", "1/3", "2/3", 0.3033], ["Hf", "1a", 0, 0, 0], ["F", "6i", 0.1514, 0.8486, 0.7778]], "relaxed_in": "r²SCAN", "starting_structure": "a measured one from the Crystallography Open Database", "slab": {"atoms": 45, "thickness_A": 18.5, "surface_cell": {"a": 6.38, "b": 8.1, "gamma": 113.2}}}, "ground_state": {"method": "r²SCAN", "program": "dft", "energy_above_hull_meV_per_atom": 0, "magnetic_order": "none"}, "notes_on_the_results": {"notes": ["The gap is wider than any in our tests, so the band edges may be off by more than in those.", "The remaining notes are on the crystal's structure and ground state.", "Learned potentials relaxed some other structures of this formula and put them higher, and DFT didn't calculate them, so one may still be lower."]}, "run_times": {"this_property": ["The learned potential PET-OMat, first guess at the structure, which DFT may not use (9 atoms): 8 s on 4 vCPUs (AMD EPYC).", "The learned potential PET-OMat, screening and relaxations of candidate slabs, 3 runs (at most 128 atoms): from 42 s (1 face) to 4.1 min (12 faces) on 16 vCPUs, summing to 5.7 min.", "r²SCAN relaxation in a fixed cell, 6 runs (cell with vacuum): from 8 s (36 atoms, 12 k-points, 2 steps) to 29 s (45 atoms, 9 k-points, 6 steps) on 16 vCPUs, summing to 2.1 min.", "r²SCAN single point, 7 runs: from 7 s (9 atoms, 80 k-points) to 30 s (27 atoms, 16 k-points, cell with vacuum) on 4 vCPUs (Intel Xeon), summing to 2.1 min.", "r²SCAN single point, 5 runs (cell with vacuum): from 6 s (27 atoms, 20 k-points) to 23 s (36 atoms, 20 k-points) on 16 vCPUs, summing to 76 s.", "r²SCAN single point with band energies, 3 runs (cell with vacuum): from 16 s (36 atoms, 20 k-points, bands at 22 k-points) to 76 s (45 atoms, 16 k-points, bands at 13 k-points) on 16 vCPUs, summing to 1.9 min.", "r²SCAN single point with band energies, 2 runs (9 atoms, bands at 1 k-point): 5 s (36 k-points) and 5 s (60 k-points) on 4 vCPUs (Intel Xeon).", "HSE06 single point with band energies (9 atoms, 36 k-points, bands at 2 k-points): 20 s on 16 vCPUs (Intel Xeon).", "HSE06 single point, 3 runs (27 atoms, cell with vacuum): from 12 s (4 k-points) to 38 s (6 k-points) on 16 vCPUs, summing to 70 s.", "Together these used 3.5 vCPU-hours.", "These runs were for 3 cuts of its faces together."]}}